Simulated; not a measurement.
{"subject": "A step of wet etching: the Si–Ge bond of Si(OH)₃–Ge(GeH₃)₃, attacked in water by OH⁻, with 3 further water molecules", "context": "The cluster is a free molecule that stands for one site of SiGe, with no lattice to hold it. The etchant is met in TMAH, KOH and ammonia baths. Clusters and etchants are crossed systematically, so this needn't be a workable etch, and one step's rate isn't a film's etch rate.", "cluster_smiles": "O[Si:1](O)(O)[Ge:2]([GeH3])([GeH3])[GeH3]", "etchant_smiles": "[OH-:3]", "numbered_atoms": "1 is the centre, 2 leaves it, and 3 or an atom like it attacks. Protons on N, O, S and halogens are free to move, so the names are of the starting forms.", "total_charge": -1, "method": {"search": "A learned potential (OrbMol-v2), with a correction for the solvent that we fitted to DFT, searched at random for the complexes, intermediates and saddles, with protons passing directly or by way of the other molecules. It kept only paths on which the named etchant breaks the named bond, though a water may bind the centre too, and which leave the cluster's other bonds whole. So an attack by another of the molecules, on another bond or on a capping group may be faster. Most of that search ran on a quicker network that we taught to copy the potential, which then refined the lowest. All structures are closed shells, so no path by way of radicals, or of the solid's own electrons and holes, was searched.", "structures_and_vibrations": "B3LYP-D4 in PySCF, in a C-PCM continuum of water with SMD's radii (but at least 2 Å for metals), then converged the lowest candidates, followed each saddle downhill to both its ends by relaxations in short steps, and gave the vibrations, by differences of its forces. Its basis is def2-SVP on H to F, and def2-TZVP on heavier atoms without the main groups' f functions, with diffuse functions on N, chalcogens and halogens. Every structure, vibration and energy here is from DFT or beyond. ", "energies": "Final energies are single points by PySCF, in the def2-TZVPD basis with density fitting, in SMD's continuum of water at 25 °C, with SMD18's radii for Br and I and at least 2 Å for each metal. Elements past Kr have def2's scalar-relativistic core potentials, and there is no other relativity, no spin–orbit coupling and no counterpoise correction. The second continuum is C-PCM, with 1.2 times the van der Waals radii (1.32 Å for H, and at least 2.4 Å for metals) and no surface tensions. The values in a vacuum are on the same structures. There most ions with two or more negative charges don't bind their last electrons, which only the basis holds in.", "charges_and_bond_orders": "Charges, Wiberg's bond orders (both in intrinsic atomic orbitals) and frontier levels are ωB97M-V's in SMD. Atoms are numbered by their lines in that point's own structure, and angles are in degrees.", "free_energies": "A free energy adds to each method's energy the zero-point and thermal terms of a rigid rotor and harmonic oscillator, with Grimme's free-rotor entropy for soft modes, at 1 mol/L. Each state is the lowest arrangement that was found for it, with no symmetry number or entropy of conformers, so values are for one bond. Changes of conformer and of hydrogen bonds, the moves of protons away from an intermediate's centre or within the reactants' and products' complexes, and a metal's uptake of water are all taken to be fast.", "barriers_and_rates": "The barrier is the largest rise in free energy along the path, from the separate reactants, their complex, or any intermediate that is reached before that rise's top. B3LYP-D4, with estimated thermal terms, judges which minima off the path are so reached. But where such a minimum seemed deep enough to raise the barrier, and its way in lay within about 30 kJ/mol of that top, ωB97M-V at 25 °C settles it for all methods. Every method's barrier is along the path that is lowest by ωB97M-V, which needn't be its own lowest. Rates are Eyring's, with no tunnelling or recrossing. The continuum is that of pure water at 25 °C at every temperature, which is a rough stand-in for a hot or concentrated bath, and its own entropy is counted in the energy. Bringing molecules together costs a gas's entropy here, so a barrier from the separate reactants probably grows too fast with temperature, by roughly 15 kJ/mol in 100 K, and these rates give no reliable activation energy."}, "known_errors": "These calculations missed their check against measurements, in every method. On 31 measured rates of molecules in water, ωB97M-V's barriers are 13 kJ/mol (17%) off on average, which is over a hundredfold in rate. It orders 49 of 53 clearly different pairs of molecules' rates rightly, but its differences are about as far off as the measured ones are large. Against 19 etch rates of Si, Ge and their compounds, each taken as one site's barrier, it's 27 kJ/mol (30%) off, and orders only 16 of 21 clear pairs rightly, so it doesn't predict selectivities. Its 22 activation energies are 30 kJ/mol (51%) too low on average. No molecule tested an oxidation, fluoride's attack on Si, or any bond of Si or Ge but Si–O, and nothing tested HfO₂, ZrO₂, a low-k film or any III–V compound but AlN. For bonds of Ge, ωB97M-V rightly makes SiGe slower than Si in TMAH, but with a barrier 40 kJ/mol (46%) too high. That of Ge in H₂O₂ is 57 (83%) too high, which wrongly makes it slower than Si there, though it really etches far faster. Water's own path also runs in such a bath, so a barrier above water's doesn't mean that this etchant slows the step. In our own tests, three new searches in place of the one, with an earlier and less thorough way of following them up, moved 102 barriers by 4 kJ/mol (6%) on average, 13 of them by over 10, and by at most 26. Converging and vibrating the structures again in a triple-zeta basis on every atom moved 21 smaller cases' barriers by 1.2 kJ/mol (1.4%) on average, and by at most 4. The forces leave out the grid's response. Adding it, on a finer grid, moved 34 structures' free energies by 0.3 kJ/mol on average (0.4% of a typical barrier), and by at most 3.", "separate_reactants": {"about": "The zero of every level is the cluster alone at 1 mol/L, and the etchant together with its waters at 1 mol/L, each in the continuum.", "cluster": {"centre": "Si2", "centre's_charge": 1.62, "centre's_neighbours": [{"atoms": "Si2–Ge5", "group": "Ge(Ge)(Ge)(Ge), which leaves", "length_ang": 2.38, "bond_order": 0.87, "charge": -0.26}, {"atoms": "Si2–O1", "group": "OH", "length_ang": 1.649, "bond_order": 0.74, "charge": -0.91, "hydrogen_bonds_accepted": 0, "angle_from_the_leaving_atom": 113}, {"atoms": "Si2–O3", "group": "OH", "length_ang": 1.649, "bond_order": 0.74, "charge": -0.91, "hydrogen_bonds_accepted": 0, "angle_from_the_leaving_atom": 112}, {"atoms": "Si2–O4", "group": "OH", "length_ang": 1.649, "bond_order": 0.74, "charge": -0.91, "hydrogen_bonds_accepted": 0, "angle_from_the_leaving_atom": 112}], "highest_filled_eV": -9.22, "lowest_empty_eV": 0.822}, "etchant_with_its_waters": {"molecules": "OH⁻ + 3 H₂O", "highest_filled_eV": -9.85}}, "mechanism": "associative: the centre takes a new group, and the bond breaks afterwards", "lowest_path_found": [{"point": "the reactants' complex", "molecules": "Ge₄SiH₁₁O₃⁻ + 4 H₂O", "free_energy_at_25_C_kJ_per_mol": {"ωB97M-V": -17.7, "PBE0-D3(BJ)": -20.5, "r²SCAN-D4": -23.6, "LC-ωPBE-D3(BJ)": -10.6, "ωB97M-V in C-PCM": -22.1}, "energy_without_thermal_terms_by_ωB97M-V_kJ_per_mol": -101.8, "centre": "Si2", "centre's_charge": 1.61, "centre's_neighbours": [{"atoms": "Si2–Ge5", "group": "Ge(Ge)(Ge)(Ge), which leaves", "length_ang": 2.404, "bond_order": 0.78, "charge": -0.28}, {"atoms": "Si2–O1", "group": "O", "length_ang": 1.595, "bond_order": 0.94, "charge": -1.08, "hydrogen_bonds_accepted": 2, "angle_from_the_leaving_atom": 109}, {"atoms": "Si2–O3", "group": "OH", "length_ang": 1.658, "bond_order": 0.73, "charge": -0.94, "hydrogen_bonds_accepted": 0, "angle_from_the_leaving_atom": 108}, {"atoms": "Si2–O4", "group": "OH", "length_ang": 1.66, "bond_order": 0.72, "charge": -0.94, "hydrogen_bonds_accepted": 0, "angle_from_the_leaving_atom": 108}]}, {"point": "saddle 1", "what": "Between the two ends of its descents, Si2–O9 forms.", "unstable_mode_per_cm": "188i", "that_mode_mostly_changes": ["Si2–O9"], "free_energy_at_25_C_kJ_per_mol": {"ωB97M-V": 34.7, "PBE0-D3(BJ)": 39.8, "r²SCAN-D4": 32.3, "LC-ωPBE-D3(BJ)": 42.8, "ωB97M-V in C-PCM": 27.3}, "energy_without_thermal_terms_by_ωB97M-V_kJ_per_mol": -44.6, "centre": "Si2", "centre's_charge": 1.59, "centre's_neighbours": [{"atoms": "Si2–Ge5", "group": "Ge(Ge)(Ge)(Ge), which leaves", "length_ang": 2.39, "bond_order": 0.83, "charge": -0.23}, {"atoms": "Si2–O1", "group": "OH", "length_ang": 1.666, "bond_order": 0.72, "charge": -0.92, "hydrogen_bonds_accepted": 0, "angle_from_the_leaving_atom": 119}, {"atoms": "Si2–O3", "group": "OH", "length_ang": 1.659, "bond_order": 0.74, "charge": -0.93, "hydrogen_bonds_accepted": 0, "angle_from_the_leaving_atom": 116}, {"atoms": "Si2–O4", "group": "OH", "length_ang": 1.699, "bond_order": 0.65, "charge": -0.94, "hydrogen_bonds_accepted": 0, "angle_from_the_leaving_atom": 102}, {"atoms": "Si2–O9", "group": "OH", "length_ang": 2.358, "bond_order": 0.22, "charge": -0.89, "hydrogen_bonds_accepted": 2, "angle_from_the_leaving_atom": 83}]}, {"point": "intermediate 1", "what": "an adduct", "molecules": "Ge₄SiH₁₃O₄⁻ + 3 H₂O", "free_energy_at_25_C_kJ_per_mol": {"ωB97M-V": -4.2, "PBE0-D3(BJ)": 4.1, "r²SCAN-D4": -2.6, "LC-ωPBE-D3(BJ)": 13.7, "ωB97M-V in C-PCM": -16.3}, "energy_without_thermal_terms_by_ωB97M-V_kJ_per_mol": -86.4, "centre": "Si2", "centre's_charge": 1.7, "centre's_neighbours": [{"atoms": "Si2–Ge5", "group": "Ge(Ge)(Ge)(Ge), which leaves", "length_ang": 2.619, "bond_order": 0.57, "charge": -0.31}, {"atoms": "Si2–O1", "group": "OH", "length_ang": 1.697, "bond_order": 0.67, "charge": -0.89, "hydrogen_bonds_accepted": 1, "angle_from_the_leaving_atom": 85}, {"atoms": "Si2–O3", "group": "OH", "length_ang": 1.685, "bond_order": 0.7, "charge": -0.91, "hydrogen_bonds_accepted": 0, "angle_from_the_leaving_atom": 90}, {"atoms": "Si2–O4", "group": "OH", "length_ang": 1.694, "bond_order": 0.67, "charge": -0.88, "hydrogen_bonds_accepted": 1, "angle_from_the_leaving_atom": 90}, {"atoms": "Si2–O12", "group": "OH", "length_ang": 1.741, "bond_order": 0.58, "charge": -0.9, "hydrogen_bonds_accepted": 1, "angle_from_the_leaving_atom": 179}], "imaginary_modes_counted_as_real_per_cm": ["13i"]}, {"point": "saddle 2", "what": "Between the two ends of its descents, Si2–Ge5 breaks.", "unstable_mode_per_cm": "70i", "that_mode_mostly_changes": ["Si2–Ge5"], "free_energy_at_25_C_kJ_per_mol": {"ωB97M-V": -9.3, "PBE0-D3(BJ)": 1.7, "r²SCAN-D4": -5.1, "LC-ωPBE-D3(BJ)": 17.3, "ωB97M-V in C-PCM": -20.7}, "energy_without_thermal_terms_by_ωB97M-V_kJ_per_mol": -89.2, "note": "By ωB97M-V, with the thermal terms, it lies under a neighbouring minimum, and so is no barrier from that side.", "centre": "Si2", "centre's_charge": 1.79, "centre's_neighbours": [{"atoms": "Si2–Ge5", "group": "Ge(Ge)(Ge)(Ge), which leaves", "length_ang": 2.866, "bond_order": 0.39, "charge": -0.34}, {"atoms": "Si2–O1", "group": "OH", "length_ang": 1.678, "bond_order": 0.68, "charge": -0.88, "hydrogen_bonds_accepted": 1, "angle_from_the_leaving_atom": 82}, {"atoms": "Si2–O3", "group": "OH", "length_ang": 1.66, "bond_order": 0.74, "charge": -0.9, "hydrogen_bonds_accepted": 0, "angle_from_the_leaving_atom": 87}, {"atoms": "Si2–O4", "group": "OH", "length_ang": 1.673, "bond_order": 0.69, "charge": -0.89, "hydrogen_bonds_accepted": 1, "angle_from_the_leaving_atom": 81}, {"atoms": "Si2–O9", "group": "OH", "length_ang": 1.705, "bond_order": 0.64, "charge": -0.91, "hydrogen_bonds_accepted": 1, "angle_from_the_leaving_atom": 175}]}, {"point": "intermediate 2", "what": "an intermediate with the bond broken and a new group on the centre", "molecules": "SiH₄O₄ + Ge₄H₉⁻ + 3 H₂O", "free_energy_at_25_C_kJ_per_mol": {"ωB97M-V": -66.8, "PBE0-D3(BJ)": -60.2, "r²SCAN-D4": -66.8, "LC-ωPBE-D3(BJ)": -34.5, "ωB97M-V in C-PCM": -78.5}, "energy_without_thermal_terms_by_ωB97M-V_kJ_per_mol": -145.6, "centre": "Si2", "centre's_charge": 1.94, "centre's_neighbours": [{"atoms": "Si2–Ge5", "group": "Ge(Ge)(Ge)(Ge), which leaves", "length_ang": 4.291, "bond_order": 0, "charge": -0.45}, {"atoms": "Si2–O1", "group": "OH", "length_ang": 1.631, "bond_order": 0.77, "charge": -0.95, "hydrogen_bonds_accepted": 0, "angle_from_the_leaving_atom": 94}, {"atoms": "Si2–O3", "group": "OH", "length_ang": 1.638, "bond_order": 0.75, "charge": -0.92, "hydrogen_bonds_accepted": 0, "angle_from_the_leaving_atom": 149}, {"atoms": "Si2–O4", "group": "OH", "length_ang": 1.637, "bond_order": 0.75, "charge": -0.92, "hydrogen_bonds_accepted": 0, "angle_from_the_leaving_atom": 48}, {"atoms": "Si2–O9", "group": "OH", "length_ang": 1.64, "bond_order": 0.73, "charge": -0.91, "hydrogen_bonds_accepted": 1, "angle_from_the_leaving_atom": 78}]}, {"point": "saddle 3", "what": "Between the two ends of its descents, H29 moves from O11 to Ge5.", "unstable_mode_per_cm": "1340i", "that_mode_mostly_changes": ["O11–H29", "Ge5–H29"], "free_energy_at_25_C_kJ_per_mol": {"ωB97M-V": -38.8, "PBE0-D3(BJ)": -36.2, "r²SCAN-D4": -51.7, "LC-ωPBE-D3(BJ)": -22.3, "ωB97M-V in C-PCM": -40.7}, "energy_without_thermal_terms_by_ωB97M-V_kJ_per_mol": -99.4, "centre": "Si2", "centre's_charge": 1.91, "centre's_neighbours": [{"atoms": "Si2–Ge5", "group": "GeH(Ge)(Ge)(Ge), which leaves", "length_ang": 3.968, "bond_order": 0, "charge": -0.28}, {"atoms": "Si2–O1", "group": "OH", "length_ang": 1.647, "bond_order": 0.73, "charge": -0.92, "hydrogen_bonds_accepted": 0, "angle_from_the_leaving_atom": 156}, {"atoms": "Si2–O3", "group": "OH", "length_ang": 1.656, "bond_order": 0.71, "charge": -0.92, "hydrogen_bonds_accepted": 0, "angle_from_the_leaving_atom": 77}, {"atoms": "Si2–O4", "group": "OH", "length_ang": 1.637, "bond_order": 0.75, "charge": -0.95, "hydrogen_bonds_accepted": 0, "angle_from_the_leaving_atom": 97}, {"atoms": "Si2–O11", "group": "O", "length_ang": 1.617, "bond_order": 0.81, "charge": -0.97, "hydrogen_bonds_accepted": 3, "angle_from_the_leaving_atom": 46}], "other_changing_bonds": [{"atoms": "Ge5–H29", "length_ang": 1.793, "bond_order": 0.56}, {"atoms": "O11–H29", "length_ang": 1.287, "bond_order": 0.34}]}, {"point": "the products' complex", "molecules": "SiH₃O₄⁻ + Ge₄H₁₀ + 3 H₂O", "free_energy_at_25_C_kJ_per_mol": {"ωB97M-V": -102.6, "PBE0-D3(BJ)": -84.3, "r²SCAN-D4": -99.3, "LC-ωPBE-D3(BJ)": -92.3, "ωB97M-V in C-PCM": -87.0}, "energy_without_thermal_terms_by_ωB97M-V_kJ_per_mol": -169.4, "centre": "Si2", "centre's_charge": 1.87, "centre's_neighbours": [{"atoms": "Si2–Ge5", "group": "GeH(Ge)(Ge)(Ge), which leaves", "length_ang": 4.281, "bond_order": 0, "charge": 0.01}, {"atoms": "Si2–O1", "group": "OH", "length_ang": 1.665, "bond_order": 0.69, "charge": -0.93, "hydrogen_bonds_accepted": 0}, {"atoms": "Si2–O3", "group": "OH", "length_ang": 1.672, "bond_order": 0.68, "charge": -0.93, "hydrogen_bonds_accepted": 0}, {"atoms": "Si2–O4", "group": "OH", "length_ang": 1.649, "bond_order": 0.72, "charge": -0.95, "hydrogen_bonds_accepted": 0}, {"atoms": "Si2–O11", "group": "O", "length_ang": 1.586, "bond_order": 0.97, "charge": -1.1, "hydrogen_bonds_accepted": 2}]}], "barrier": {"at_25_C_kJ_per_mol": {"ωB97M-V": 52.4, "PBE0-D3(BJ)": 60.3, "r²SCAN-D4": 55.9, "LC-ωPBE-D3(BJ)": 53.4, "ωB97M-V in C-PCM": 49.4}, "range_over_the_methods_kJ_per_mol": 10.9, "that_range_as_percent_of_ωB97M-V's_barrier": 21, "by_ωB97M-V_it_runs": "from the reactants' complex to saddle 1", "its_parts_by_ωB97M-V_kJ_per_mol": {"energy_in_a_vacuum": 48.7, "the_continuum": 8.5, "zero_point_energy": -5.0, "thermal_enthalpy": -0.8, "minus_T_times_entropy": 0.9}, "the_same_rise_by_the_structures'_B3LYP-D4_kJ_per_mol": 66.6}, "rates": [{"celsius": 25, "barrier_by_ωB97M-V_kJ_per_mol": 52.4, "log10_of_the_rate_per_second_with_1_mol_per_L_of_etchant": {"ωB97M-V": 3.6, "PBE0-D3(BJ)": 2.2, "r²SCAN-D4": 3.0, "LC-ωPBE-D3(BJ)": 3.4, "ωB97M-V in C-PCM": 4.1}, "log10_of_the_dilute_rate_constant_from_the_separate_reactants_by_ωB97M-V_L_per_mol_s": 6.7}, {"celsius": 80, "barrier_by_ωB97M-V_kJ_per_mol": 52.7, "log10_of_the_rate_per_second_with_1_mol_per_L_of_etchant": {"ωB97M-V": 5.1, "PBE0-D3(BJ)": 3.9, "r²SCAN-D4": 4.6, "LC-ωPBE-D3(BJ)": 4.8, "ωB97M-V in C-PCM": 5.5}}], "net_reaction": {"about": "That bond's reaction with the neutral reagent, between separate molecules in the continuum with no explicit water, each at 1 mol/L but for water, which is pure. Against eight measured equilibria, ωB97M-V's net reactions are 28 kJ/mol (109%) too favourable for the four in which HF replaces a borate's OH, and 6 (47%) off on average for the rest.", "smiles": "O + O[Si](O)(O)[Ge]([GeH3])([GeH3])[GeH3] >> O[Si](O)(O)O + [GeH3][GeH]([GeH3])[GeH3]", "free_energy_at_25_C_kJ_per_mol": {"ωB97M-V": -101.1, "PBE0-D3(BJ)": -84.3, "r²SCAN-D4": -98.6, "LC-ωPBE-D3(BJ)": -88.9, "ωB97M-V in C-PCM": -108.0}, "energy_without_thermal_terms_by_ωB97M-V_kJ_per_mol": -77.1}, "other_saddles_or_held_points": {"about": "These are the structures' own B3LYP-D4 energies, with no thermal terms, above the reactants' complex. None is on the paths above.", "list": [{"between": ["the reactants' complex", "intermediate 2"], "is_a_saddle": true, "energy_kJ_per_mol": 94.6, "changing_bonds_ang": ["Si–Ge 2.79", "Si–O 1.90", "O–H 1.02", "O–H 1.56"]}]}, "starts_in_the_search": 8721, "series": ["Si(OH)₃ bound to a larger piece of Si or SiGe, in which what changes is the group that leaves", "Si(OH)₃–Ge(GeH₃)₃ with each etchant"], "structures_ang": {"the separate cluster": ["O 1.835 0.129 2.386", "Si 1.412 -0.808 1.097", "O 2.801 -1.067 0.245", "O 0.969 -2.271 1.716", "Ge -0.301 0.174 -0.233", "Ge -1.154 -1.507 -1.780", "Ge -2.092 0.957 1.225", "Ge 0.640 2.048 -1.479", "H 1.132 0.455 2.970", "H 3.161 -0.338 -0.283", "H 0.544 -2.912 1.126", "H -0.046 -1.971 -2.749", "H -1.665 -2.742 -1.006", "H -2.322 -0.942 -2.615", "H -1.541 1.952 2.269", "H -2.741 -0.223 1.979", "H -3.189 1.670 0.407", "H -0.409 2.648 -2.439", "H 1.853 1.584 -2.315", "H 1.112 3.162 -0.521"], "the reactants' complex": ["O 1.754 -1.008 0.425", "Si 0.280 -1.041 1.033", "O 0.188 -0.666 2.646", "O -0.456 -2.527 0.993", "Ge -1.106 0.513 -0.167", "Ge -1.162 0.109 -2.575", "Ge -0.327 2.815 0.087", "Ge -3.429 0.482 0.585", "O 1.965 -2.088 -1.952", "O -0.304 -3.561 -1.560", "O 1.808 1.460 3.302", "O 3.092 1.189 0.911", "H 1.915 -1.637 -1.047", "H 0.742 0.098 2.941", "H -0.464 -2.958 0.103", "H -1.766 -1.274 -2.917", "H 0.253 0.158 -3.200", "H -2.018 1.168 -3.309", "H -1.294 3.823 -0.579", "H 1.060 3.021 -0.568", "H -0.197 3.217 1.574", "H -3.542 0.822 2.089", "H -4.066 -0.913 0.383", "H -4.307 1.500 -0.181", "H 1.752 -1.388 -2.588", "H -1.005 -3.132 -2.076", "H 0.520 -3.064 -1.803", "H 2.431 1.233 4.008", "H 2.347 1.445 2.468", "H 2.752 1.862 0.303", "H 2.589 0.343 0.672"], "saddle 1": ["O 1.562 0.465 2.086", "Si 1.420 -0.374 0.654", "O 0.950 -1.964 0.703", "O 3.095 -0.598 0.486", "Ge 0.885 0.832 -1.339", "Ge 2.779 0.858 -2.883", "Ge 0.353 3.154 -0.811", "Ge -1.025 -0.088 -2.546", "O -0.850 0.031 1.147", "O -1.659 -0.259 3.628", "O -3.105 -2.553 2.918", "O -1.846 -2.197 0.447", "H 0.677 0.725 2.388", "H -0.007 -2.158 0.605", "H 3.361 -1.123 -0.282", "H 3.980 1.637 -2.298", "H 3.273 -0.576 -3.190", "H 2.416 1.517 -4.235", "H 0.055 3.981 -2.082", "H -0.892 3.237 0.103", "H 1.521 3.843 -0.069", "H -1.093 0.469 -3.987", "H -2.362 0.255 -1.852", "H -0.938 -1.628 -2.651", "H -1.191 0.854 0.769", "H -1.333 -0.118 2.679", "H -0.861 -0.451 4.142", "H -2.636 -1.773 3.293", "H -2.781 -2.562 1.991", "H -2.166 -2.207 -0.466", "H -1.579 -1.225 0.650"], "intermediate 1": ["O 1.564 -0.712 -0.226", "Si 0.907 0.819 -0.549", "O 1.550 2.173 0.222", "O -0.479 0.903 -1.518", "Ge -0.592 0.363 1.550", "Ge 0.646 -0.202 3.589", "Ge -1.936 2.281 2.299", "Ge -2.285 -1.411 1.447", "O -0.073 -2.818 -1.265", "O 2.125 -0.681 -3.968", "O -0.581 -1.125 -3.474", "O 1.886 1.108 -1.960", "H 2.296 -0.934 -0.827", "H 1.235 2.334 1.122", "H -1.308 0.763 -1.038", "H 1.686 0.892 3.952", "H 1.453 -1.518 3.432", "H -0.231 -0.388 4.856", "H -2.771 2.033 3.585", "H -2.954 2.741 1.220", "H -1.058 3.526 2.600", "H -1.672 -2.830 1.544", "H -3.344 -1.326 2.579", "H -3.084 -1.375 0.117", "H 0.457 -2.160 -0.770", "H 2.333 -0.186 -4.775", "H 0.344 -1.058 -3.803", "H -0.311 -2.330 -2.085", "H -0.640 -0.367 -2.852", "H 2.756 1.479 -1.758", "H 2.079 0.004 -3.248"], "saddle 2": ["O -1.406 -1.386 -0.146", "Si -1.591 -0.153 0.978", "O -2.705 1.028 0.633", "O -0.325 0.145 2.030", "Ge 0.179 1.196 -0.828", "Ge 0.153 0.673 -3.245", "Ge 0.015 3.664 -0.975", "Ge 2.613 1.024 -0.427", "O -2.530 -0.990 2.130", "O -0.977 -3.267 2.927", "O 1.033 -2.506 -0.804", "O 1.461 -2.103 1.936", "H -1.876 -2.199 0.108", "H -2.437 1.676 -0.034", "H -0.565 -0.021 2.958", "H 0.474 -0.821 -3.530", "H 1.145 1.475 -4.138", "H -1.244 0.911 -3.888", "H 0.984 4.362 -1.974", "H -1.406 4.139 -1.395", "H 0.277 4.361 0.391", "H 2.984 1.220 1.069", "H 3.497 2.043 -1.203", "H 3.190 -0.370 -0.806", "H -3.456 -1.151 1.899", "H -0.104 -2.952 2.608", "H -1.589 -2.534 2.705", "H 1.594 -1.859 -1.258", "H 0.173 -2.042 -0.676", "H 1.427 -2.326 0.978", "H 1.012 -1.235 1.978"], "intermediate 2": ["O -0.058 -2.946 2.180", "Si 1.023 -1.730 2.307", "O 2.129 -2.133 3.446", "O 1.944 -1.515 0.971", "Ge 0.137 -0.120 -1.570", "Ge -0.341 -0.251 -4.005", "Ge 2.097 1.382 -1.852", "Ge -1.493 1.708 -1.156", "O 0.189 -0.367 2.674", "O -1.939 -2.263 0.348", "O -2.508 -0.172 2.061", "O 1.008 2.026 1.825", "H 0.556 0.515 2.388", "H 1.824 -2.309 4.348", "H 1.457 -1.228 0.163", "H 0.682 -1.138 -4.773", "H -1.723 -0.899 -4.310", "H -0.360 1.094 -4.793", "H 1.901 2.685 -2.685", "H 2.680 1.890 -0.494", "H 3.310 0.668 -2.520", "H -2.971 1.228 -1.255", "H -1.423 2.959 -2.084", "H -1.403 2.304 0.286", "H -1.561 -0.187 2.334", "H -1.348 -1.844 -0.311", "H -0.791 -2.799 1.524", "H -2.285 -1.497 0.869", "H -2.620 0.679 1.611", "H 0.213 2.330 1.354", "H 1.673 1.928 1.120"], "saddle 3": ["O 1.926 3.821 -0.740", "Si 1.489 2.234 -0.754", "O 2.740 1.440 -0.013", "O 1.427 1.857 -2.346", "Ge -0.242 -1.063 0.616", "Ge -2.341 -2.103 -0.111", "Ge 1.431 -2.393 -0.590", "Ge 0.010 -1.838 2.930", "O -0.571 0.162 -3.058", "O -2.214 1.623 -1.400", "O 0.091 1.936 0.003", "O -0.184 2.345 2.702", "H 2.119 4.224 0.119", "H 2.626 0.491 0.151", "H 0.721 1.222 -2.638", "H -2.515 -3.593 0.291", "H -2.502 -2.058 -1.653", "H -3.582 -1.365 0.462", "H 1.474 -3.908 -0.254", "H 2.869 -1.863 -0.333", "H 1.227 -2.307 -2.128", "H 1.406 -1.485 3.509", "H -1.018 -1.167 3.880", "H -0.160 -3.368 3.133", "H -0.388 -0.691 -2.633", "H -2.776 1.072 -0.834", "H -1.270 0.580 -2.497", "H -1.416 1.824 -0.845", "H -0.061 0.690 0.289", "H -0.078 2.251 1.724", "H -0.239 1.431 3.019"], "the products' complex": ["O 2.558 3.537 -1.092", "Si 1.540 2.298 -0.646", "O 2.400 1.547 0.575", "O 1.575 1.342 -1.989", "Ge -0.225 -1.415 0.547", "Ge -2.406 -2.227 -0.164", "Ge 1.549 -2.351 -0.832", "Ge 0.186 -1.856 2.905", "O -0.756 0.202 -2.863", "O -2.131 1.723 -1.091", "O 0.090 2.742 -0.181", "O -0.644 2.228 2.320", "H 2.756 4.191 -0.406", "H 1.904 0.901 1.099", "H 0.736 0.910 -2.285", "H -2.607 -3.702 0.241", "H -2.550 -2.130 -1.699", "H -3.538 -1.394 0.476", "H 1.687 -3.867 -0.574", "H 2.906 -1.687 -0.515", "H 1.252 -2.152 -2.334", "H 1.573 -1.322 3.326", "H -0.877 -1.167 3.789", "H 0.147 -3.370 3.203", "H -0.791 -0.724 -2.576", "H -2.461 1.147 -0.386", "H -1.358 0.686 -2.238", "H -1.273 2.121 -0.724", "H -0.224 0.112 0.366", "H -0.349 2.416 1.379", "H -0.671 1.261 2.372"]}, "run_times": ["search by a learned potential (OrbMol-v2) plus a model of solvation (31 atoms): 674 s on 32 vCPUs (AMD EPYC).", "convergence of saddles, with the descents to their ends, by B3LYP-D4 in C-PCM water, in PySCF, 4 runs (31 atoms): 1,078 to 3,990 s each on 16 vCPUs (AMD EPYC).", "relaxation of the lowest candidates by B3LYP-D4 in C-PCM water, in PySCF, 5 runs (31 atoms): 79 to 2,253 s each on 16 vCPUs (AMD EPYC, Intel Xeon).", "vibrations by B3LYP-D4 in C-PCM water, in PySCF, 7 runs (31 atoms): 1,383 to 1,647 s each on 32 vCPUs (AMD EPYC, Intel Xeon).", "def2-TZVPD single points in PySCF, in four functionals in SMD water, and in ωB97M-V also in C-PCM and a vacuum, 8 runs (31 atoms): 957 to 1,300 s each on 8 vCPUs (AMD EPYC, Intel Xeon).", "search by a learned potential (OrbMol-v2) plus a model of solvation, 3 runs (11 to 20 atoms): 23 to 298 s each on 16 vCPUs (AMD EPYC).", "relaxation of the lowest candidates by B3LYP-D4 in C-PCM water, in PySCF, 2 runs (14 to 20 atoms): 34 to 676 s each on 8 vCPUs (AMD EPYC, Intel Xeon).", "vibrations by B3LYP-D4 in C-PCM water, in PySCF, 2 runs (14 to 20 atoms): 192 to 898 s each on 16 vCPUs (AMD EPYC).", "relaxation of the lowest candidates by B3LYP-D4 in C-PCM water, in PySCF, 3 runs (3 to 11 atoms): 17 to 108 s each on 4 vCPUs (AMD EPYC).", "vibrations by B3LYP-D4 in C-PCM water, in PySCF, 3 runs (3 to 11 atoms): 7 to 101 s each on 4 vCPUs (AMD EPYC).", "search by a learned potential (OrbMol-v2) plus a model of solvation, 2 runs (3 to 9 atoms): 10 to 208 s each on 4 vCPUs (AMD EPYC).", "def2-TZVPD single points in PySCF, in four functionals in SMD water, and in ωB97M-V also in C-PCM and a vacuum, 5 runs (3 to 20 atoms): 18 to 750 s each on 4 vCPUs (AMD EPYC, Intel Xeon)."]}